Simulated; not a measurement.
{"formula": "NiNb2O6", "space_group": "Pbcn", "property": "the gap and the moments in a hybrid functional", "method": {"name": "a hybrid functional, starting from the crystal as relaxed in r²SCAN+U (U = 2.4 eV on Ni)", "program": "dft", "settings": {"hybrid": "B3LYP"}, "run_in": "B3LYP", "as_run": ["The DFT code calculated the crystal as relaxed in r²SCAN+U, with no atom moved and in its magnetic order, in B3LYP, which has 20% exact exchange at every range, with parameters fitted to molecules."], "in_general": "Bands and any moments are made self-consistent in the hybrid from the ground state's magnetic order, with atoms held and without spin–orbit coupling. The less a crystal screens, the more exact exchange it needs. In our tests against 125 nonmagnetic solids' measured gaps, HSE06 was mostly nearer where PBE0 gave under 5 eV, which averaged 0.5 too wide. PBE0 was nearer above. Beyond 6.5 eV both fell short. The DFT code gives the levels and the moments, and our own scripts find the band edges among them."}, "notes": ["The DFT code calculated the crystal as relaxed in r²SCAN+U, with no atom moved and in its magnetic order, in B3LYP, which has 20% exact exchange at every range, with parameters fitted to molecules."], "structure": {"cell": {"a": 14.085, "b": 5.701, "c": 5.021}, "sites": [["Ni", "4c", 0, 0.1546, 0.25], ["Nb", "8d", 0.1589, 0.3173, 0.7456], ["O", "8d", 0.0787, 0.1155, 0.9109], ["O", "8d", 0.0945, 0.3929, 0.4214], ["O", "8d", 0.2442, 0.3763, 0.0751]], "relaxed_in": "r²SCAN+U (U = 2.4 eV on Ni)", "starting_structure": "a measured one from the Crystallography Open Database"}, "values": {"band_gap_by_B3LYP_in_eV": 4.24}, "notes_on_the_results": {"notes": ["Band gap (B3LYP): 4.24 eV, from the top of the valence bands at a point near k = (0, 0.2, 0.28) in the majority spin to the bottom of the conduction bands at a point near k = (0, 0, 0.17) in the other. At their nearest, the two edges' k-points lie 0.26 Å⁻¹ apart. The least direct gap within one spin is 4.57 eV, at a point near k = (0, 0, 0.14). r²SCAN+U's own gap is 3.16 eV, and its least direct gap within one spin is 3.55 eV. Here k is in the reciprocal axes of the conventional cell.", "Moments in B3LYP: Ni 1.69 (1.70 before) μB, with a net moment of 2.00 μB per formula unit."]}, "run_times": {"this_calculation": ["B3LYP single point with band energies (36 atoms, 18 k-points, bands at 9 k-points, spin-polarised): 3.0 min on 16 vCPUs (Intel Xeon)."]}}